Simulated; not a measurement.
{"formula": "GeO2N", "space_group": "Pm", "property": "surface energy and band edges", "of": {"face": "(0 0 1)", "terminations": ["O, with Ge at 0.87 Å, O at 1.23 Å, O at 2.46 Å, Ge at 2.83 Å, O at 3.68 Å and N at 5.45 Å beneath it as cut", "N, with N at 0.49 Å and O at 2.25 Å beneath it as cut"]}, "method": {"name": "r²SCAN+rVV10 on a slab", "program": "dft"}, "notes": ["The cut breaks no bond between nearest neighbours.", "The slab's two sides differ, so its energy and stress are their means, and any pair of numbers is in the order of the terminations.", "The slab is bare and stoichiometric. A learned potential (PET-OMat) chose its cut.", "The remaining notes are on the crystal's structure and ground state.", "The gap in r²SCAN+rVV10 is typically 20 to 30% too narrow, by our tests."], "caution": "Some of these results are doubtful; see the notes after them.", "values": {"mean_surface_energy_J_per_m2": null, "ionisation_energy_eV": null, "electron_affinity_eV": null}, "structure": {"cell": {"a": 4.896, "b": 2.972, "c": 8.047, "beta": 104.69}, "sites": [["Ge", "1a", 0, 0, 0], ["Ge", "1a", 0.3954, 0, 0.748], ["O", "1a", 0.0652, 0, 0.7953], ["O", "1a", 0.6303, 0, 0.9533], ["O", "1b", 0.1224, 0.5, 0.1113], ["O", "1b", 0.4326, 0.5, 0.6385], ["N", "1a", 0.6485, 0, 0.3488], ["N", "1a", 0.8746, 0, 0.4114]], "relaxed_in": "r²SCAN+rVV10", "starting_structure": "a calculated one from the Alexandria database", "slab": {"atoms": 24, "thickness_A": 23.4, "surface_cell": {"a": 2.97, "b": 4.9, "gamma": 90.0}}}, "ground_state": {"method": "r²SCAN+rVV10", "program": "dft", "energy_above_hull_meV_per_atom": 147, "magnetic_order": "none"}, "notes_on_the_results": {"notes": ["As cut, the slab has an electric field inside, from a polar cut or from charge that passes between its sides, and it wasn't relaxed. Another termination of this face needn't have one. Such a field tilts a slab's levels, and makes its energy depend on its thickness. So its figures are unreliable, and none is given as a value."], "on_the_method": {"known_error": "None applies, since it gives no value."}}, "run_times": {"this_property": ["The learned potential PET-OMat, first guess at the structure, which DFT may not use (8 atoms): 13 s on 4 vCPUs (AMD EPYC).", "The learned potential PET-OMat, screening and relaxations of candidate slabs (at most 128 atoms, 13 faces): 11 min on 16 vCPUs (AMD EPYC).", "r²SCAN+rVV10 single point, 2 runs (24 atoms, 35 k-points, cell with vacuum): 7 to 10 s each on 16 vCPUs (Intel Xeon).", "r²SCAN+rVV10 single point (8 atoms, 140 k-points): 10 s on 4 vCPUs (Intel Xeon).", "r²SCAN+rVV10 single point with band energies, 2 runs (8 atoms, bands at 1 k-point): 7 s (50 k-points) and 8 s (60 k-points) on 4 vCPUs (Intel Xeon).", "HSE06 single point with band energies (8 atoms, 50 k-points, bands at 2 k-points): 13 s on 16 vCPUs (Intel Xeon).", "Together these used 3.2 vCPU-hours.", "These runs were for 2 cuts of its faces together."]}}